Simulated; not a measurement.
{"formula": "Mg2Ag5In3", "space_group": "C2/m", "property": "plasma frequency and Fermi velocity", "method": {"name": "r²SCAN", "program": "The DFT code and BoltzTraP2 26.3.1", "known_error": "In our tests on 28 metals, its plasma frequencies missed the measured ones by 13% in the median and were mostly too high, most of all in the magnets Fe and FeSn, at 1.7 and 2.6 times the measured."}, "notes": ["BoltzTraP2 interpolated the bands from 5926 irreducible k-points. The sums over the Fermi surface are at 300 K, without spin–orbit coupling. The plasma frequency is Drude's, unscreened. All electrons are taken to have one mean free path λ, which isn't calculated. Correlations that make electrons heavier are left out."], "values": {"plasma_frequency_eV": 6.17, "rms_fermi_velocity_1e5_m_per_s": 10.4, "resistivity_times_mean_free_path_1e-16_ohm_m2": 14.1, "lowest_plasma_frequency_eV": 5.31, "highest_plasma_frequency_eV": 6.86, "resistivity_times_mean_free_path_along_best_axis_1e-16_ohm_m2": 12.1, "resistivity_times_mean_free_path_along_worst_axis_1e-16_ohm_m2": 17.5}, "structure": {"cell": {"a": 9.908, "b": 4.658, "c": 8.823, "beta": 94.05}, "sites": [["Mg", "4i", 0.4566, 0, 0.2165], ["Ag", "2a", 0, 0, 0], ["Ag", "4i", 0.1679, 0, 0.2627], ["Ag", "4i", 0.3372, 0, 0.5333], ["In", "2c", 0, 0, 0.5], ["In", "4i", 0.2486, 0, 0.8755]], "relaxed_in": "r²SCAN", "starting_structure": "a calculated one from the Alexandria database"}, "ground_state": {"method": "r²SCAN", "program": "dft", "energy_above_hull_meV_per_atom": 70, "magnetic_order": "none"}, "notes_on_the_results": {"notes": ["The plasma frequency is 6.86 eV along b, 6.25 at 15° from [10−1] and 5.31 at 9° from [101], with a root mean square of 6.17. On their own k-mesh, these sums have 0.27 states per eV and atom at the Fermi level.", "The resistivity times λ is 12.1 × 10⁻¹⁶ Ω m² along b, 13.8 at 16° from [10−1] and 17.5 at 10° from [101], with a harmonic mean of 14.1."]}, "run_times": {"this_property": ["r²SCAN single point with band energies, 15 runs (10 atoms, 240 k-points): from 9 s (bands at 112 k-points) to 32 s (bands at 320 k-points) on 16 vCPUs, summing to 5.3 min.", "BoltzTraP2, band interpolation and Boltzmann transport, 4 runs (10 atoms): from 17 s (5 bands, 112 irreducible k-points) to 31 s (7 bands, 2,100 irreducible k-points) on 4 vCPUs (AMD EPYC), summing to 91 s.", "BoltzTraP2, band interpolation and Boltzmann transport (10 atoms, 6 bands, 5,926 irreducible k-points): 2.1 min on 32 vCPUs (AMD EPYC).", "Together these used 2.6 vCPU-hours."]}}